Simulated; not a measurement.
{"what": "The passage of one Zn atom through monolayer 1H-MoTe₂ with no defect.", "series": ["Metals through monolayer 1H-MoTe₂ with no defect (the metal changes)", "Zn through openings in monolayer 1H-MoTe₂ (the opening changes)", "Zn through sheets with no defect (the sheet changes)"], "method": "Plane-wave PAW DFT in our DFT code, with a smooth cutoff about 450 eV, Gaussian smearing of 0.01 eV, a dipole correction and a search for lower electronic states at each minimum and top. Structures, and every value that names no other method, are from r²SCAN+rVV10 on Γ alone, at its own lattice constant. The values of HSE06+rVV10, rev-vdW-DF2, RPBE are single points at those structures, and not their own minima or saddles. HSE06's rVV10 has our DFT code's own fitted damping. RPBE has no dispersion. Each value under energies includes the change that r²SCAN+rVV10 gave on a Γ-centred 3×3 k-mesh. The periodic cell is neutral, with one guest, and the sheet free-standing, with no substrate, metal film or field. Energies are static, with no zero-point or thermal terms, and with collinear spin and no spin–orbit coupling.", "search": "The learned potential PET-MAD-S 1.6 proposed the structures: it dropped the atom on up to ten spots of each face (or of one, where they're alike) and put it at 16 random places in the sheet, all within 2.6 Å of the cell's middle, and relaxed 6 ways through, of which 2 had their minima relaxed in DFT. The minima and tops given here were then relaxed in r²SCAN+rVV10, with every atom free and the cell fixed, the tops by a climbing elastic band. The atom was also dropped on any of the usual sites that those lacked in r²SCAN+rVV10 itself. The path is the lowest over all those hops, which may be joined through copies by symmetry. Hops that looked far lower than the highest weren't climbed. No path was tried on which the atom stays behind in place of one of the sheet's, so a lower route may exist. The landings and the path were chosen on the coarser k-mesh. In choosing the deepest minimum, one more within 0.15 eV of the lowest was also compared on the finer one.", "lab_check": "The barriers are unchecked, as we found no measured one for a metal's passage through a known opening. Against related measurements, mostly on supported sheets or bulk crystals, r²SCAN+rVV10 missed two of our marks. Taking a top under the free atom's energy plus 0.3 eV as passable, it gave 4 of 5 reported outcomes (3 of them inferred with DFT's help), but not the only one that was blocked, Au at bilayer silica. For K on graphene it gave a binding 46% (0.46 eV) stronger, and a height just over 7% lower, than those on graphite, against marks of 25% and 7%. It met our marks on 6 bond lengths in graphene's holes (1.2% off on average; 4 are EXAFS fits of N-doped carbon powders) and on adatoms' sites and magnetism (5 of 6 right, but not Co's site).", "known_errors": "The search can miss a lower path or minimum. A second one, with other random starts and twice the effort, moved 5 of 58 random cases' barriers by over 0.1 eV: one down by 0.4 eV (53%), and four up by 8 to 14%. Another learned potential led DFT to a barrier over 0.1 eV lower in 2 of 27 (by 4 to 5%), and to such a deeper minimum in 1 of 28 (by 7% of its binding). Cells about twice as large moved 10 barriers by 0.05 eV on average (1.5% of their mean, but 45% of the smallest), and their binding energies by up to 7%, though the cases that depend most on the k-mesh weren't among them. In 4 cases VASP, on the same structures, differed by up to 0.02 eV in the barrier (at most 8%) and up to 0.13 eV in the binding energy (29% of that one).", "definitions": "A minimum counts if the guest has pulled none of the sheet's atoms from its place, or else only where no other was found. A landing is the lowest such one that an atom dropped from that side relaxed into, which can lie within the sheet, or at which the proposed paths stopped at over 2.3 Å from the middle on that side, if the way from there has the same top. A barrier is the path's top over that landing, so it leaves out the energy to get away again afterwards. The binding energy is the free atom's and the empty sheet's, less that of the deepest minimum that counts, which needn't lie on the path. A height is over the sheet's middle plane, as that lies about the atom. The solid metal is hcp Zn.", "empty_sheet": {"cell": "Mo21Te42", "unstrained_lattice_constant_A": 3.54, "faces_are_alike": true, "widest_straight_channel_radius_to_the_nuclei_A": 2.04, "cell_moment_muB": {"r²SCAN+rVV10": 0.0, "HSE06+rVV10": 0.0, "rev-vdW-DF2": 0.0, "RPBE": 0.0}, "highest_filled_and_lowest_empty_level_from_the_upper_vacuum_eV": {"r²SCAN+rVV10": [-5.07, -3.9], "HSE06+rVV10": [-5.31, -3.77]}}, "free_atom_moment_muB": {"r²SCAN+rVV10": 0.0, "HSE06+rVV10": 0.0, "rev-vdW-DF2": 0.0, "RPBE": 0.0}, "energies": {"barrier_from_above_eV": {"r²SCAN+rVV10": 1.83, "HSE06+rVV10": 1.85, "rev-vdW-DF2": 2.28, "RPBE": 2.43}, "binding_energy_eV": {"r²SCAN+rVV10": 0.21, "HSE06+rVV10": 0.25, "rev-vdW-DF2": 0.14, "RPBE": -0.13}, "top_over_the_free_atom_eV": {"r²SCAN+rVV10": 1.62, "HSE06+rVV10": 1.6, "rev-vdW-DF2": 2.13, "RPBE": 2.56}, "deepest_minimum_over_the_solid_metal_eV": {"r²SCAN+rVV10": 1.48}, "top_over_the_solid_metal_eV": {"r²SCAN+rVV10": 3.31}}, "agreement": {"barrier_from_above": "The 4 functionals span 0.60 eV (33% of r²SCAN+rVV10's value), and agree on the sign.", "binding_energy": "The 4 functionals span 0.38 eV (181% of r²SCAN+rVV10's value), and differ in sign.", "top_over_the_free_atom": "The 4 functionals span 0.96 eV (59% of r²SCAN+rVV10's value), and agree on the sign."}, "rates": {"about": "log₁₀ of the passages a second of an atom at the upper landing, by Arrhenius's law with an assumed, and not calculated, attempt frequency of 10¹³ per second. It leaves out getting away on the far side, and the atom's leaving by easier ways.", "at_100_C": {"r²SCAN+rVV10": -11.7, "HSE06+rVV10": -12.0, "rev-vdW-DF2": -17.8, "RPBE": -19.8, "spread_in_decades": 8.1}, "at_400_C": {"r²SCAN+rVV10": -0.7, "HSE06+rVV10": -0.9, "rev-vdW-DF2": -4.1, "RPBE": -5.2, "spread_in_decades": 4.5}}, "landing_from_above": {"height_A": 4.54, "nearest_neighbours_A": {"Te": [3.44, 3.44, 3.44]}, "guest_hirshfeld_moment_muB": 0.0, "guest_bader_charge_e": 0.04, "largest_move_of_a_sheet_atom_A": 0.03, "cell_moment_muB": {"r²SCAN+rVV10": 0.0, "HSE06+rVV10": 0.0, "rev-vdW-DF2": 0.0, "RPBE": 0.0}, "highest_filled_and_lowest_empty_level_from_the_upper_vacuum_eV": {"r²SCAN+rVV10": [-5.12, -3.94], "HSE06+rVV10": [-5.32, -3.79]}}, "top_of_the_path": {"height_A": 2.47, "nearest_neighbours_A": {"Te": [2.42, 2.53, 2.53], "Mo": [2.66]}, "guest_hirshfeld_moment_muB": 0.09, "guest_bader_charge_e": 0.35, "sheet_bonds_opened": ["Mo–Te from 2.72 to 3.82 Å"], "largest_move_of_a_sheet_atom_A": 0.87, "cell_moment_muB": {"r²SCAN+rVV10": 0.0, "HSE06+rVV10": 0.0, "rev-vdW-DF2": 0.0, "RPBE": 0.0}, "highest_filled_and_lowest_empty_level_from_the_upper_vacuum_eV": {"r²SCAN+rVV10": [-4.43, -3.98], "HSE06+rVV10": [-4.8, -3.9]}, "energy_of_bending_the_sheet_alone_eV": 2.27}, "path": {"about": "From above to below, in r²SCAN+rVV10, without the finer mesh. Energies count from the landing from above, and the images' include the smearing's entropy.", "steps": [{"minimum_eV": 0.0, "height_A": 4.54, "nearest_neighbours_A": {"Te": [3.44, 3.44, 3.44]}}, {"hop": "climbed", "top_eV": 0.04, "images_height_A": [4.54, 4.71, 4.82, 4.79, 4.72], "images_eV": [0.0, 0.03, 0.04, 0.04, 0.03], "images_cell_moment_muB": [0, 0, 0, 0, 0]}, {"minimum_eV": 0.03, "height_A": 4.72, "nearest_neighbours_A": {"Te": [3.57, 3.58, 3.6]}}, {"hop": "a copy of another by symmetry", "top_eV": 1.81, "images_height_A": [4.72, 4.79, 4.57, 3.27, 2.47, 1.71, 1.36, 1.9, 1.99], "images_eV": [0.03, 0.03, 0.0, 0.73, 1.81, 1.73, 1.69, 1.39, 1.28], "images_cell_moment_muB": [0.0, 0.0, 0.0, 0.0, 0.0, 0.0, 0.0, 0.0, 0.0]}, {"minimum_eV": 1.28, "height_A": 1.99, "nearest_neighbours_A": {"Te": [2.45], "Mo": [2.77, 2.77, 2.78]}}, {"hop": "a copy of another by symmetry", "top_eV": 1.74, "images_height_A": [1.99, 1.82, 1.41, 1.5, 1.04, 0.61, 0.58, 0.55, -0.0], "images_eV": [1.28, 1.47, 1.74, 1.74, 1.41, 1.54, 1.07, 1.05, 0.76], "images_cell_moment_muB": [0.0, 0.0, 0.0, 0.0, 2.0, 0.0, 0.0, 0.0, 0.0], "its_dips_relaxed": [{"minimum_eV": 0.95, "height_A": -0.0, "nearest_neighbours_A": {"Mo": [2.43, 2.43, 2.43], "Te": [2.74, 2.74, 2.74, 2.74, 2.74, 2.74]}}]}, {"minimum_eV": 0.76, "height_A": 0.0, "nearest_neighbours_A": {"Mo": [2.61, 2.67, 2.76], "Te": [2.61, 2.61, 2.71, 2.71]}}, {"hop": "climbed", "top_eV": 1.74, "images_height_A": [0.0, -0.55, -0.58, -0.61, -1.04, -1.5, -1.41, -1.82, -1.99], "images_eV": [0.76, 1.05, 1.07, 1.54, 1.41, 1.74, 1.74, 1.47, 1.28], "images_cell_moment_muB": [0.0, 0.0, 0.0, 0.0, 2.0, 0.0, 0.0, 0.0, 0.0], "its_dips_relaxed": [{"minimum_eV": 0.95, "height_A": 0.0, "nearest_neighbours_A": {"Mo": [2.43, 2.43, 2.43], "Te": [2.74, 2.74, 2.74, 2.74, 2.74, 2.74]}}]}, {"minimum_eV": 1.28, "height_A": -1.99, "nearest_neighbours_A": {"Te": [2.45], "Mo": [2.77, 2.77, 2.78]}}, {"hop": "climbed", "top_eV": 1.81, "images_height_A": [-1.99, -1.9, -1.36, -1.71, -2.47, -3.27, -4.57, -4.79, -4.72], "images_eV": [1.28, 1.39, 1.69, 1.73, 1.81, 0.73, 0.0, 0.03, 0.03], "images_cell_moment_muB": [0.0, 0.0, 0.0, 0.0, 0.0, 0.0, 0.0, 0.0, 0.0]}, {"minimum_eV": 0.03, "height_A": -4.72, "nearest_neighbours_A": {"Te": [3.57, 3.58, 3.6]}}, {"hop": "a copy of another by symmetry", "top_eV": 0.04, "images_height_A": [-4.72, -4.79, -4.82, -4.71, -4.54], "images_eV": [0.03, 0.04, 0.04, 0.03, 0.0], "images_cell_moment_muB": [0, 0, 0, 0, 0]}, {"minimum_eV": 0.0, "height_A": -4.54, "nearest_neighbours_A": {"Te": [3.44, 3.44, 3.44]}}], "higher_paths_tops_eV": [1.98, 2.13]}, "structures": {"about": "Cartesian positions in Å, from r²SCAN+rVV10, of the guest and of 24 of the sheet's atoms about its way.", "cell": [[15.928, 3.065, 0.0], [-10.619, 12.261, 0.0], [0.0, 0.0, 18.0]], "empty": ["Mo 0.00 2.04 0.00", "Te 1.77 1.02 1.80", "Te 1.77 1.02 -1.80", "Te 0.00 4.09 1.80", "Te 0.00 4.09 -1.80", "Mo 5.31 -1.02 0.00", "Mo 3.54 2.04 0.00", "Te 5.31 1.02 1.80", "Te 5.31 1.02 -1.80", "Te -3.54 -2.04 1.80", "Te -3.54 -2.04 -1.80", "Mo 0.00 -4.09 0.00", "Te 1.77 -5.11 1.80", "Te 1.77 -5.11 -1.80", "Mo -1.77 -1.02 0.00", "Te 0.00 -2.04 1.80", "Te 0.00 -2.04 -1.80", "Mo -3.54 2.04 0.00", "Te -1.77 1.02 1.80", "Te -1.77 1.02 -1.80", "Mo 3.54 -4.09 0.00", "Mo 1.77 -1.02 0.00", "Te 3.54 -2.04 1.80", "Te 3.54 -2.04 -1.80"], "landing_from_above": ["Zn 1.77 -1.02 4.55", "Mo -0.01 2.04 0.00", "Te 1.77 1.04 1.80", "Te 1.77 1.01 -1.78", "Te 0.00 4.09 1.80", "Te 0.00 4.09 -1.80", "Mo 5.31 -1.02 0.00", "Mo 3.54 2.04 0.00", "Te 5.31 1.02 1.80", "Te 5.31 1.02 -1.80", "Te -3.54 -2.04 1.79", "Te -3.54 -2.04 -1.80", "Mo 0.00 -4.09 0.00", "Te 1.77 -5.11 1.80", "Te 1.77 -5.11 -1.80", "Mo -1.77 -1.02 0.00", "Te -0.01 -2.05 1.80", "Te 0.01 -2.04 -1.78", "Mo -3.54 2.04 0.00", "Te -1.77 1.03 1.80", "Te -1.77 1.02 -1.80", "Mo 3.54 -4.09 0.00", "Mo 1.77 -1.02 0.03", "Te 3.55 -2.05 1.80", "Te 3.53 -2.04 -1.78"], "top_of_the_path": ["Zn 1.50 -1.17 2.55", "Mo -0.01 2.06 0.02", "Te 1.81 1.24 1.82", "Te 1.77 1.09 -1.83", "Te -0.01 4.14 1.77", "Te -0.02 4.07 -1.82", "Mo 5.36 -1.00 -0.05", "Mo 3.58 2.09 -0.05", "Te 5.33 1.05 1.74", "Te 5.31 1.03 -1.86", "Te -3.71 -2.07 1.84", "Te -3.50 -2.04 -1.75", "Mo -0.05 -4.13 0.16", "Te 1.80 -5.13 1.85", "Te 1.72 -5.05 -1.73", "Mo -1.84 -1.06 0.16", "Te -0.58 -2.38 2.34", "Te 0.06 -2.01 -1.54", "Mo -3.52 2.04 0.01", "Te -1.77 1.05 1.85", "Te -1.76 0.95 -1.73", "Mo 3.56 -4.11 0.03", "Mo 2.00 -0.88 -0.04", "Te 3.74 -2.11 1.82", "Te 3.60 -2.07 -1.82"]}, "run_times": ["relaxation with r²SCAN+rVV10 in our DFT code (3 atoms): 9 s on 8 vCPUs (AMD EPYC).", "starting structures, relaxed by the learned potential PET-MAD-S 1.6 (63 atoms): 33 s on 4 vCPUs (AMD EPYC).", "r²SCAN+rVV10 relaxations in our DFT code, with searches for lower electronic states, 13 runs (63 to 64 atoms): 117 to 4,012 s each on 16 vCPUs (AMD EPYC, Intel Xeon).", "a search for resting places and paths, by the learned potential PET-MAD-S 1.6 (64 atoms): 542 s on 8 vCPUs (Intel Xeon).", "r²SCAN+rVV10 climbing elastic band in our DFT code, with a search for lower electronic states at its top, 6 runs (64 atoms): 216 to 5,124 s each on 16 vCPUs (AMD EPYC).", "single points in our DFT code, with searches for lower electronic states, by r²SCAN+rVV10, rev-vdW-DF2, RPBE, 5 runs (1 to 64 atoms): 27 to 1,666 s each on 16 vCPUs (AMD EPYC, Intel Xeon 6975P-C).", "HSE06+rVV10 single point in our DFT code, started from r²SCAN+rVV10's, with searches for lower electronic states, 2 runs (64 atoms): 44 to 78 s each on one H100.", "single points in our DFT code, with searches for lower electronic states, by r²SCAN+rVV10 (63 atoms): 538 s on 16 vCPUs (Intel Xeon 6975P-C).", "HSE06+rVV10 single point in our DFT code, started from r²SCAN+rVV10's, with searches for lower electronic states, 2 runs (1 to 63 atoms): 12 to 39 s each on one H200.", "r²SCAN+rVV10 relaxation of the solid metal in our DFT code (2 atoms): 20 s on 8 vCPUs (AMD EPYC)."]}